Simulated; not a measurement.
{"formula": "SrCa3O4", "space_group": "Pm-3m", "property": "point defect", "of": {"defect": "Li on Ca's site"}, "method": {"name": "r²SCAN supercell at one k-point, searched from several starting structures in PBEsol, corrected for its size, and set against HSE06's band edges", "program": "VASP 6.6.1, with our DFT code for the band edges and the permittivity, and pydefect 0.10.1 for the correction", "known_error": "Twenty-four acceptors' levels were 0.26 eV from measured ones on average, and mostly too deep, and localised holes were up to 0.8 eV too deep; formation energies were 0.5 eV off for Schottky and Frenkel pairs, nearly all in halides, and a like calculation of neutral oxygen vacancies was 0.8 eV off."}, "notes": ["The remaining notes are on the crystal's structure and ground state.", "The gap in r²SCAN is typically 20 to 30% too narrow, by our tests."], "caution": "Some of these results are doubtful; see the notes after them.", "structure": {"cell": {"a": 4.901}, "sites": [["Sr", "1a", 0, 0, 0], ["Ca", "3c", 0, 0.5, 0.5], ["O", "1b", 0.5, 0.5, 0.5], ["O", "3d", 0.5, 0, 0]], "relaxed_in": "r²SCAN", "starting_structure": "a calculated one from the Materials Project"}, "values": {"host_band_gap_eV": 5.03, "stable_charges": [0, -1], "further_charges_may_be_stable": true, "transition_levels": [{"charges": "0/-1", "above_valence_band_eV": 0.78, "below_conduction_band_eV": 4.25, "kind": "hole localised at the defect"}], "formation_energy_with_fermi_level_at_valence_band_top_eV": {"+1": 1.89, "0": 1.55, "-1": 2.33}, "formation_energy_with_fermi_level_in_mid_gap_eV": -0.19, "growth_for_these_energies": {"favours_the_defect": "most", "chemical_potentials_from_elements_at_0_K_eV": {"Li": -2.42, "Ca": -5.34}, "in_equilibrium_with": ["the phases into which the crystal would decompose, in its place", "O₂ gas at 1000 K and 1 bar", "solid CaO from the Materials Project", "solid Li₂O from the Materials Project"]}, "unpaired_electrons": {"0": 1, "-1": 0}, "capture_of_a_carrier": {"charge_before": 0, "captures": "electron", "zero_phonon_line_eV": 4.25, "relaxation_energy_eV": 0.83, "mean_phonon_energy_meV": 50, "huang_rhys_factor": 16.8, "classical_barrier_to_nonradiative_capture_eV": 3.51, "emission_peak_if_radiative_eV": 3.42, "emission_width_at_300_K_eV": 0.55}}, "ground_state": {"method": "r²SCAN", "program": "our DFT code", "energy_above_hull_meV_per_atom": 45, "magnetic_order": "none"}, "notes_on_the_results": {"notes": ["Charges from +3 to −1 were calculated, in a supercell of 64 atoms whose images lie 9.8 Å apart. There, at one mean-value k-point, away from Γ, VASP relaxed 17 defect structures with PBEsol, and then, with r²SCAN, the best at each charge that the defect held. A relaxation stops, often at its first step in the second functional, once it is predicted to gain under 4 meV more in the first or 8 meV in the second, and that gain is counted. One that runs out of steps may have up to 50 meV left. The size correction (after Kumagai and Oba) uses a static permittivity of 18.2.", "Aligned by the mean electrostatic potential, HSE06's valence-band top lies 0.77 eV below r²SCAN's, and its conduction-band bottom 0.37 eV above r²SCAN's, whose gap is 3.88 eV with the supercell's settings. Unless it is said below, a deep level stays put while those edges move, so its depth changes by that edge's shift.", "At the level (0/−1) the hole is localised on a single O (one with 3 Ca and 2 Sr neighbours). Its energy is taken from the orbital that it empties, in the distorted cell with that orbital filled, since r²SCAN would spread it out, and moves with the valence-band top from r²SCAN to HSE06. It isn't known whether the defect can turn positive, since no starting structure put a second hole into the first one's distortion.", "At a charge of −1, it has 3 O at 2.14 to 2.22 Å, where Ca had 6 O at 2.45 Å (of which 3 O are now 2.91 to 3.02 Å away), and lies 0.5 Å off the site. At a charge of 0 the defect has the localised hole. 70% of its orbital is on one O, with 15% on another O, 4.9 Å away. The first O's 3 bonds to Ca, of 2.27 to 2.42 Å, lengthen by between 0.11 and 0.18 Å, and its 2 bonds to Sr, of 2.42 Å, lengthen by 0.03 Å.", "At a charge of +1 it or the atoms near it can rearrange, but the best such structure that was found misses being stable by 0.34 eV where it comes nearest: it has 4 O at 1.93 to 2.31 Å, where Ca had 6 O at 2.45 Å (of which 2 O are now 2.87 to 2.97 Å away), and lies 0.5 Å off the site, and one O atom has moved 2.1 Å off its site, and two O have formed a bond of 1.52 Å.", "These energies put the crystal 45 meV per atom above its competing phases of other formulas, so it is taken as level with them, which narrows the chemical potentials' range or fixes them.", "At a charge of 0 the defect can capture an electron from the conduction-band bottom, which frees 4.25 eV. The atoms then move, by 1.5 amu^½ Å in mass-weighted distance, and give 0.83 eV to phonons, so the emission peaks at 3.42 eV. Of that relaxation, 0.41 eV is the correction for the cell's size, mostly for the ions' polarisation beyond it. The motion and its forces are only those within the cell. By the forces that set off that motion, the phonons' mean energy is 50 meV, and so the Huang–Rhys factor is 17. That makes the band 0.48 eV wide at half its height in the cold, and 0.55 eV at 300 K. The two states' parabolas cross 3.5 eV up, which is the classical barrier to capture without light. Any error in HSE06's gap passes into these energies. Stiff modes rule the phonons' mean energy, so the Huang–Rhys factor is a lower bound. In our tests in GaN, this method's emission peaks were 0.15 to 0.9 eV too low.", "These further numbers aren't settled. A state at a charge of +2 isn't counted, since this method can't put a further, loosely held hole on the same footing as the trapped first one. If it is counted, then by r²SCAN's own states, at +3, +2, +1 and −1, without the trapped one, (+2/−1) lies 0.28 eV above the valence-band top.", "By this method a hole also traps itself in the perfect crystal, by 0.41 eV, so no more than the rest of its depth binds it to the defect.", "O₂ is taken as no richer than at 1000 K and 1 bar, and all else is at 0 K. With the Fermi level less than 2.70 eV below the conduction-band bottom its energy is below zero, so it would form until it had pushed the Fermi level back.", "Only the nearest neighbours are listed, so longer bonds may be left out. HSE06 often makes so wide a gap too narrow, by a few tenths of an eV or, in the widest, by over 2 eV, so levels may lie further from one edge or both than is given, and one just inside the true gap may be missed. The edges' error also passes into the formation energies of charged states, and of those with a shallow or localised carrier."]}, "run_times": {"this_property": ["Our DFT code, r²SCAN single point (8 atoms, 5×5×5 k-mesh): 4 s on 4 vCPUs (Intel Xeon 6975P-C).", "Our DFT code, HSE06 single point (8 atoms, 54 k-points): 6 s on 16 vCPUs (Intel Xeon).", "Our DFT code, r²SCAN single point with band energies (8 atoms, 256 k-points, bands at 4 k-points): 6 s on 4 vCPUs (Intel Xeon 6975P-C).", "Our DFT code, r²SCAN DFPT Γ-point phonons, permittivity and Born charges with their ground state (8 atoms, 5×5×5 k-mesh, further k-points of its own for the field's response): 37 s on 4 vCPUs (Intel Xeon Platinum 8375C).", "pydefect, finite-size charge corrections, 27 runs: 2 to 3 s each on 4 vCPUs, summing to 68 s.", "Its runs, timed or not, include those on the perfect crystal, and any on an element, but not those behind its hull of competing phases."]}}